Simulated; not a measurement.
{"formula": "YPdBi", "space_group": "F-43m", "property": "band gap", "method": {"name": "HSE06, without phonons or spin–orbit coupling, but for the values that name the coupling", "program": "dft", "known_error": "In our tests on nine compounds of Pd, Pt or Ir without moments, none an oxide, fluoride or chloride, HSE06 missed the measured gap by 0.3 eV on average, either way."}, "notes": ["The change that spin–orbit coupling makes to the gap is from HSE06 made self-consistent with it.", "The remaining notes are on the crystal's structure and ground state.", "The ground state's two gaps alone don't show whether spin–orbit coupling has inverted the bands."], "caution": "Some of these results are doubtful; see the notes after them.", "structure": {"cell": {"a": 6.686}, "sites": [["Y", "4a", 0, 0, 0], ["Pd", "4c", 0.25, 0.25, 0.25], ["Bi", "4b", 0.5, 0.5, 0.5]], "relaxed_in": "r²SCAN", "starting_structure": "a calculated one from the Materials Project"}, "values": {"band_gap_eV": 0.31, "gap_type": "indirect, but nearly direct", "valence_top_at": "Γ", "conduction_bottom_at": "X", "least_direct_gap_eV": 0.32, "least_direct_gap_at": "Γ", "band_gap_with_spin_orbit_eV": 0.12, "gap_type_with_spin_orbit": "indirect", "least_direct_gap_with_spin_orbit_eV": 0.18}, "measured": ["Measured: band gap 0.1 eV (4.6 K, scanning tunnelling spectroscopy)."], "ground_state": {"method": "r²SCAN", "program": "dft", "energy_above_hull_meV_per_atom": 0, "band_gap_eV": 0.18, "band_gap_with_spin_orbit_eV": 0.06, "magnetic_order": "none"}, "notes_on_the_results": {"notes": ["In so narrow a gap the coupling may have inverted the bands, which this calculation doesn't check."]}, "run_times": {"this_property": ["HSE06 single point with band energies, 4 runs (3 atoms, 6×6×6 k-mesh): from 8 s to 16 s (both of those: bands at 2 k-points) on 16 vCPUs, summing to 44 s.", "HSE06+SOC single point with band energies, 4 runs (3 atoms, 6×6×6 k-mesh): from 31 s (bands at 1 k-point) to 43 s (bands at 2 k-points) on 16 vCPUs (AMD EPYC), summing to 2.6 min.", "Together these used 53 vCPU-minutes."]}}